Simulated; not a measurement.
{"formula": "K2PaU2Se6", "space_group": "C2/m", "property": "Bader charges", "method": {"name": "r²SCAN+rVV10, with Bader's analysis of the density", "program": "our DFT code", "known_error": "In our tests on over 100 crystals, our DFT code's and VASP's mean charges of an element differed by 0.01 e in the median, and by about 0.3 e at most, in perchlorates, where our DFT code's match a calculation with all the electrons."}, "notes": ["A Bader charge is not an oxidation state: in a salt it's usually smaller, and in an alloy it also counts how the atoms share the space.", "Our own script averages the atoms' charges, and gives any maximum of the density on a bond between two like atoms of a non-metal or metalloid to those atoms.", "The values leave out spin–orbit coupling.", "The remaining notes are on the crystal's structure and ground state.", "Few compounds of Pa have been made, so a missing competing phase is likelier than usual.", "A partly filled 5f shell has several states in r²SCAN, and a calculation can end in one that is up to 0.1 eV per atom above the lowest, with another gap and another ranking of the magnetic orders.", "The ground state's moments on protactinium and uranium are the spins alone, without the orbital moments that spin–orbit coupling brings. The real moments on protactinium and uranium, and their order, may be quite different, or they may vanish.", "r²SCAN puts the filled 5f levels of protactinium and uranium too high and the empty ones too low, so the real gap may be much wider than r²SCAN's.", "The ground state's two gaps alone don't show whether spin–orbit coupling has inverted the bands.", "With spin–orbit coupling a gap in r²SCAN+rVV10 is usually too narrow, unless the bands are inverted, so it needn't be nearer the real one than the gap without.", "r²SCAN+rVV10 can choose the wrong magnetic order, or give one to a crystal that really has none."], "caution": "The crystal's structure or ground state is in some doubt; see the notes after the results.", "structure": {"cell": {"a": 7.322, "b": 12.622, "c": 8.088, "beta": 107.56}, "sites": [["K", "4g", 0, 0.1683, 0], ["Pa", "2c", 0, 0, 0.5], ["U", "4h", 0, 0.3343, 0.5], ["Se", "4i", 0.2555, 0, 0.2902], ["Se", "8j", 0.2333, 0.164, 0.709]], "relaxed_in": "r²SCAN+rVV10", "starting_structure": "a calculated one from the Alexandria database"}, "values": {"mean_charges_e": {"K": 0.81, "Pa": 2.05, "U": 1.85, "Se": -1.23}, "mean_basin_volumes_Å3": {"K": 22.2, "Pa": 21.8, "U": 22.4, "Se": 39.4}}, "ground_state": {"method": "r²SCAN+rVV10", "program": "our DFT code", "energy_above_hull_meV_per_atom": 32, "magnetic_order": "ferromagnetic", "kind_of_order_is_decided_in_this_method": false}, "notes_on_the_results": {"notes": ["The basins leave out 2% of the cell, where the density is under 0.001 electrons per bohr³.", "The remaining notes are on the crystal's structure and ground state.", "The magnetic order is undecided, since the lowest states are too close to rank with confidence.", "The gap depends on the order: in r²SCAN+rVV10 and on the same k-points, another state, with opposed spins and no net moment, has a gap that is 0.09 eV wider."]}, "run_times": {"this_property": ["Our DFT code, r²SCAN+rVV10 single point with Bader charges (11 atoms, 108 k-points, spin-polarised): 3.1 min on 16 vCPUs (Intel Xeon)."]}}